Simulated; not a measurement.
{"formula": "Sr3N2", "space_group": "R-3c", "property": "spin–orbit splittings at the band edges", "method": {"name": "r²SCAN with spin–orbit coupling", "program": "dft", "known_error": "In our tests on 11 semiconductors with no atom heavier than tellurium, r²SCAN's split-off energies were typically 5% under the measured ones (in Carrier and Wei, arXiv:cond-mat/0403409), while its gaps are usually too narrow, and its spin splittings have had only one test against measurement (Sakano et al., arXiv:1205.3005)."}, "notes": ["The bands, and so the gap, were made self-consistent with spin–orbit coupling, with no atom moved.", "The crystal has an inversion, which with time reversal keeps every level twofold, so no band's spins are split.", "Coordinates of k are in the reciprocal axes of the conventional cell."], "structure": {"cell": {"a": 6.627, "c": 17.766}, "sites": [["Sr", "18e", 0.299, 0, 0.25], ["N", "12c", 0, 0, 0.1461]], "relaxed_in": "r²SCAN", "starting_structure": "a calculated one from the Alexandria database"}, "values": {"r²SCAN_gap_without_the_coupling_eV": 0.57, "r²SCAN_gap_with_the_coupling_eV": 0.57, "valence_top_at": "zone-boundary point k = (0, 0.5, 1)", "conduction_bottom_at": "Γ", "valence_spin_splitting_meV": 0, "valence_spin_splitting_coefficient_α_eV_Å": 0, "conduction_spin_splitting_meV": 0, "conduction_spin_splitting_coefficient_α_eV_Å": 0}, "ground_state": {"method": "r²SCAN", "program": "dft", "energy_above_hull_meV_per_atom": 37, "magnetic_order": "none"}, "notes_on_the_results": {"notes": ["Without the coupling, neither edge is a threefold level that lies clear of the other bands, so no split-off energy is given.", "The remaining notes are on the crystal's structure and ground state.", "Another structure of this formula, one from the Materials Project in space group Ia-3, lies 17 meV per atom below the crystal.", "At its size, the gap in r²SCAN is typically 20 to 40% too narrow, by our tests, and can be under half the real one."]}, "run_times": {"this_property": ["r²SCAN+SOC single point with band energies (10 atoms, 4×4×4 k-mesh, with a search for the band edges over many further k-points): 7 s on 16 vCPUs (AMD EPYC)."]}}